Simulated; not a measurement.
{"formula": "Cs2MoC2O4S5", "space_group": "Pna2_1", "property": "refractive index and optical absorption", "method": {"name": "r²SCAN by independent particles, moved to HSE06's gap, without excitons, local fields, phonons or spin–orbit coupling", "program": "dft", "known_error": "In our tests on 54 crystals with direct gaps over 1.2 eV, it missed the refractive index measured below the gap by 3% on average, while Abbe numbers were about a quarter too high, and absorption near the edge was often only half the measured."}, "notes": ["The onsets share the error of HSE06's gap. In our tests on 25 oxides of early transition metals to which it gave 2 to 4 eV, HSE06 missed the measured gap, mostly an edge of absorption, by 0.4 eV on average, and was usually too wide.", "The remaining notes are on the crystal's structure and ground state.", "The gap in r²SCAN is typically 20 to 30% too narrow, by our tests."], "values": {"refractive_index_at_long_wavelengths": 2.0, "electronic_permittivity": 3.99, "refractive_index_at_589_nm": 2.12, "refractive_index_at_589_nm_by_polarisation": {"along a": 2.15, "along b": 2.06, "along c": 2.15}, "birefringence_at_long_wavelengths": 0.077, "birefringence_at_589_nm": 0.09, "abbe_number": null, "onset_of_direct_absorption_at_1_per_μm_eV": 2.48, "onset_above_band_gap_eV": 0.03, "onset_of_direct_absorption_at_10_per_μm_eV": 2.83, "direct_absorption_at_589_nm_per_μm": 0, "efficiency_of_an_ideal_solar_cell_0.5_μm_thick_by_direct_absorption_percent": 12.5}, "structure": {"cell": {"a": 11.925, "b": 11.595, "c": 9.294}, "sites": [["Cs", "4a", 0.0339, 0.208, 0], ["Cs", "4a", 0.1752, 0.4807, 0.3583], ["Mo", "4a", 0.1648, 0.1004, 0.4741], ["C", "4a", 0.1213, 0.5912, 0.745], ["C", "4a", 0.2119, 0.6789, 0.6956], ["O", "4a", 0.038, 0.5758, 0.6698], ["O", "4a", 0.156, 0.9941, 0.5979], ["O", "4a", 0.2096, 0.7091, 0.5683], ["O", "4a", 0.2187, 0.2133, 0.2906], ["S", "4a", 0.0167, 0.9025, 0.8675], ["S", "4a", 0.1002, 0.2637, 0.6062], ["S", "4a", 0.0961, 0.9888, 0.2693], ["S", "4a", 0.1459, 0.5203, 0.9045], ["S", "4a", 0.2287, 0.7396, 0.1146]], "relaxed_in": "r²SCAN", "starting_structure": "a calculated one from the Open Quantum Materials Database"}, "ground_state": {"method": "r²SCAN", "program": "dft", "energy_above_hull_meV_per_atom": 110, "magnetic_order": "none"}, "notes_on_the_results": {"notes": ["Every transition is moved up by 0.87 eV, which makes the least direct gap 2.46 eV, as in HSE06. That is also its band gap, to within 0.02 eV.", "The transition across r²SCAN's least direct gap, at Γ, is forbidden or nearly so: its Kane energy 2|p|²/m is under 0.01 eV. The first transition at that point whose mean Kane energy is 1 eV or more lies 1.90 eV higher.", "The polarisations' onsets lie close together: their spread, from where one reaches 1 per μm to where all do, is 0.05 eV.", "Up to 9 eV, the mean ε₂, smoothed by 0.1 eV, has 5 peaks, of which the lowest in energy and the most prominent are 1.3 at 2.9 eV, 2.3 at 4.3 eV, 5.1 at 5.9 eV and 3.9 at 7.7 eV.", "The mean index rises by 0.2227 from 656 to 486 nm, for an Abbe number of 5.0, which doesn't count, since the crystal absorbs at or near those wavelengths.", "Sunlight (AM1.5G) offers 6.8 mA/cm² above the band gap of 2.45 eV, of which a film 500 nm thick on a mirror, with no reflection at its front, absorbs 6.3. With only the radiative loss of a perfect absorber with that gap, a film's efficiency would be 12.5%."]}, "run_times": {"this_property": ["HSE06 single point with band energies (56 atoms, 4 k-points, bands at 9 k-points): 90 s on 32 vCPUs (AMD EPYC).", "r²SCAN single point with independent-particle optics (56 atoms, 3×3×3 k-mesh, 445 bands, k·p interpolation between the k-points): 2.0 min on 16 vCPUs (AMD EPYC).", "r²SCAN single point with independent-particle optics (56 atoms, 3×3×3 k-mesh, 1 k-point for the optics, 113 empty bands): 88 s on 16 vCPUs (AMD EPYC).", "Together these used 1.7 vCPU-hours."]}}